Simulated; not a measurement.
{"formula": "Y3BSe6", "space_group": "Cmc2_1", "property": "refractive index and optical absorption", "method": {"name": "r²SCAN+rVV10 by independent particles, moved to HSE06's gap, without excitons, local fields, phonons or spin–orbit coupling", "program": "dft", "known_error": "In our tests on 54 crystals with direct gaps over 1.2 eV, it missed the refractive index measured below the gap by 3% on average, while Abbe numbers were about a quarter too high, and absorption near the edge was often only half the measured."}, "notes": ["The onsets share the error of HSE06's gap. In our tests on 150 semiconductors to which it gave 1 to 4 eV, HSE06 missed the measured gap by 0.3 eV on average, and was up to about 1 eV too narrow in ionic ones.", "Coordinates of k are in the reciprocal axes of the conventional cell.", "The remaining notes are on the crystal's structure and ground state.", "The gap in r²SCAN+rVV10 is typically 20 to 30% too narrow, by our tests."], "caution": "Some of these results are doubtful; see the notes after them.", "structure": {"cell": {"a": 11.049, "b": 13.554, "c": 6.511}, "sites": [["Y", "4a", 0, 0.0985, 0], ["Y", "8b", 0.1815, 0.4001, 0.1093], ["B", "4a", 0, 0.3023, 0.6545], ["Se", "4a", 0, 0.2891, 0.3366], ["Se", "4a", 0, 0.4474, 0.773], ["Se", "8b", 0.1524, 0.2412, 0.7956], ["Se", "8b", 0.163, 0.0363, 0.3042]], "relaxed_in": "r²SCAN+rVV10", "starting_structure": "a calculated one from the Alexandria database"}, "values": {"refractive_index_at_long_wavelengths": 2.62, "electronic_permittivity": 6.88, "refractive_index_at_589_nm": 2.84, "refractive_index_at_589_nm_by_polarisation": {"along a": 2.9, "along b": 2.8, "along c": 2.84}, "birefringence_at_long_wavelengths": 0.068, "birefringence_at_589_nm": 0.099, "abbe_number": null, "onset_of_direct_absorption_at_1_per_μm_eV": 2.55, "onset_above_band_gap_eV": 0.18, "onset_of_direct_absorption_at_10_per_μm_eV": 3.0, "direct_absorption_at_589_nm_per_μm": 0, "efficiency_of_an_ideal_solar_cell_0.5_μm_thick_by_direct_absorption_percent": 11.0}, "ground_state": {"method": "r²SCAN+rVV10", "program": "dft", "energy_above_hull_meV_per_atom": 71, "magnetic_order": "none"}, "notes_on_the_results": {"notes": ["Every transition is moved up by 0.50 eV, which makes the least direct gap 2.42 eV, as in HSE06. The band gap in HSE06 is 2.36 eV, and without phonons nothing is absorbed between the two.", "The transition across r²SCAN+rVV10's least direct gap, at the zone-boundary point k = (0, 1, 0), is forbidden or nearly so: its Kane energy 2|p|²/m is under 0.01 eV. The first transition at that point whose mean Kane energy is 1 eV or more lies 0.50 eV higher.", "Some polarisation reaches 1 per μm at 2.50 eV, and at 2.68 eV all of them do, a spread of 0.18 eV. By axis, it is first reached at 2.50 eV along a, 2.68 eV along b and 2.60 eV along c.", "Up to 9 eV, the mean ε₂, smoothed by 0.1 eV, has a peak of 11 at 5.8 eV.", "The mean index rises by 0.2855 from 656 to 486 nm, for an Abbe number of 6.5, which doesn't count, since the crystal absorbs at or near those wavelengths.", "Sunlight (AM1.5G) offers 8.0 mA/cm² above the band gap of 2.36 eV, of which a film 500 nm thick on a mirror, with no reflection at its front, absorbs 5.8 by direct transitions. With only the radiative loss of a perfect absorber with that gap, a film's efficiency would be 11.0%.", "Spin–orbit coupling, which is left out, narrows the band gap by 0.08 eV, and may move the onsets by as much."]}, "run_times": {"this_property": ["HSE06 single point with band energies (20 atoms, 24 k-points, bands at 6 k-points): 54 s on 16 vCPUs (AMD EPYC).", "r²SCAN+rVV10 single point with independent-particle optics (20 atoms, 48 k-points, 12-point k-mesh for the optics, 252 bands, k·p interpolation between the k-points): 2.3 min on 4 vCPUs (AMD EPYC).", "r²SCAN+rVV10 single point with independent-particle optics (20 atoms, 48 k-points, 1 k-point for the optics, 65 empty bands): 84 s on 4 vCPUs (AMD EPYC).", "Together these used 29 vCPU-minutes."]}}